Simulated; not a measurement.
{"formula": "Ba5Mg4Si4", "space_group": "I4/m", "property": "band gap", "method": {"name": "HSE06, without phonons or spin–orbit coupling", "program": "dft", "known_error": "In our tests HSE06 closed several narrow gaps, of up to 0.3 eV, and an optical one of 0.75 eV. A zero can also be false where the real crystal has a lower symmetry."}, "values": {"band_gap_eV": 0.0}, "structure": {"cell": {"a": 12.892, "c": 4.724}, "sites": [["Ba", "2a", 0, 0, 0], ["Ba", "8h", 0.2942, 0.3663, 0], ["Mg", "8h", 0.1047, 0.5729, 0], ["Si", "8h", 0.0484, 0.2793, 0]], "relaxed_in": "r²SCAN", "starting_structure": "a calculated one from the Alexandria database"}, "ground_state": {"method": "r²SCAN", "program": "dft", "energy_above_hull_meV_per_atom": 85, "band_gap_eV": 0.0, "magnetic_order": "none"}, "run_times": {"this_property": ["HSE06 single point with band energies (13 atoms, 81 k-points, bands at 6 k-points): 45 s on 16 vCPUs (Intel Xeon)."]}}